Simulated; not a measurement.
{"formula": "Cu3VS4", "space_group": "P-43m", "property": "the electronic and static permittivities, Born charges and optical vibrations at Γ", "method": {"name": "the dielectric response, starting from the crystal as relaxed in HSE06", "program": "our DFT code", "run_in": "HSE06", "as_run": ["Our DFT code calculated the response to a field and the vibrations at Γ by perturbation theory in HSE06, for the relaxed crystal. The force constants come from a coarser k-mesh than usual, and are corrected by the change that r²SCAN shows between the two."], "by_quantity": ["birefringence: HSE06, of the electrons alone, at long wavelengths; in size", "refractive index: HSE06, of the electrons alone, at long wavelengths"], "in_general": "Perturbation theory gives the electronic permittivity and, except in most magnets, the Born charges. Where it can't take the ground state's functional, another stands in. Harmonic vibrations give the ions' part. Against measurements, r²SCAN's electronic permittivity was typically 5% off (HSE06's 2%), at worst 31% high or 66% low, and the top frequency 3%. Across 120 crystals, r²SCAN's static permittivity was typically 4% off below 20, and 21% above. Our DFT code gives the electrons' response and force constants. A repeat uses VASP. Our own scripts take slopes where runs give only forces or Berry phases, impose symmetry and sum rules, find the modes, and apply Gonze and Lee's formulas."}, "notes": ["Our DFT code calculated the response to a field and the vibrations at Γ by perturbation theory in HSE06, for the relaxed crystal. The force constants come from a coarser k-mesh than usual, and are corrected by the change that r²SCAN shows between the two."], "structure": {"cell": {"a": 5.458}, "sites": [["Cu", "3c", 0, 0.5, 0.5], ["V", "1b", 0.5, 0.5, 0.5], ["S", "4e", 0.2692, 0.2692, 0.2692]], "relaxed_in": "HSE06", "starting_structure": "a measured one from the Crystallography Open Database"}, "values": {"electronic_permittivity": 5.58, "static_permittivity": 5.9, "refractive_index": 2.363, "birefringence": 0, "lowest_optical_vibration_at_Γ_in_cm⁻¹": 88, "highest_vibration_at_Γ_without_the_longitudinal_shift_in_cm⁻¹": 463, "highest_vibration_at_Γ_with_the_longitudinal_shift_in_cm⁻¹": 476}, "notes_on_the_results": {"notes": ["Electronic permittivity ε∞, with the ions held: 5.58. Well below the gap and above the vibrations, the mean gives a refractive index of 2.363.", "Born charges in e, as means over directions: Cu +0.18 (principal values −0.05, +0.29 and +0.29), V +2.00, S −0.63 (principal values −1.86, −0.02 and −0.02).", "Static permittivity, with the ions free and the cell held: 5.95. Of the 0.37 that the ions add to the mean, 0.30 comes from the vibration at 463 cm⁻¹ (kinetic energy 51% V and 47% S) and 0.04 from that at 200 cm⁻¹ (44% Cu, 30% S and 26% V). The polar vibrations' mean frequency, weighted by what each adds and taken over inverse squares, is 366 cm⁻¹.", "Optical vibrations at Γ, without the longitudinal shift, in cm⁻¹: 88 (×3), 150* (×3), 200* (×3), 259 (×3), 293* (×3), 305 (×2), 411, 463* (×3). Those marked * are infrared-active. The lowest one's kinetic energy is 85% Cu and 15% S, and the highest one's 51% V and 47% S. With the field that a long polar wave brings, the highest frequency in any direction is 476 cm⁻¹."]}, "run_times": {"this_calculation": ["Our DFT code, HSE06 DFPT Γ-point phonons with their ground state (8 atoms, 54 k-points): 2.4 min on 16 vCPUs (AMD EPYC).", "Our DFT code, r²SCAN DFPT Γ-point phonons with their ground state (8 atoms, 54 k-points): 97 s on 4 vCPUs (Intel Xeon).", "Our DFT code, r²SCAN DFPT Γ-point phonons with their ground state (8 atoms, 128 k-points): 42 s on 16 vCPUs (AMD EPYC).", "Our DFT code, HSE06 single point (8 atoms, 54 k-points): 14 s on 16 vCPUs (AMD EPYC).", "Our DFT code, HSE06 DFPT permittivity and Born charges with their ground state (8 atoms, 54 k-points): 79 s on 16 vCPUs (Intel Xeon).", "Together these used 81 vCPU-minutes."]}}